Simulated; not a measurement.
{"formula": "Cs2PuO2(OH)2", "space_group": "P-1", "property": "refractive index and optical absorption", "method": {"name": "r²SCAN by independent particles, moved to HSE06's gap, without excitons, local fields, phonons or spin–orbit coupling", "program": "dft", "known_error": "We have no test on magnets, and in our tests on 54 other crystals with direct gaps over 1.2 eV, it missed the refractive index measured below the gap by 3% on average."}, "notes": ["Spin–orbit coupling, which is left out, splits a partly filled f shell, and may change the gap and this spectrum markedly.", "The onsets share the error of HSE06's gap. We have no test on such magnets, and in our tests on four magnetic dioxides of actinides HSE06 missed the measured gap by 0.3 eV on average.", "Coordinates of k are in the reciprocal axes of the conventional cell.", "The remaining notes are on the crystal's structure and ground state.", "A partly filled 5f shell has several states in r²SCAN, and a calculation can end in one that is up to 0.1 eV per atom above the lowest, with another gap and another ranking of the magnetic orders. An order of the 5f electrons can distort a crystal far more here than it really does: in our tests it strained a cubic one by 3.5%.", "r²SCAN puts the filled 5f levels of plutonium too high and the empty ones too low, so the real gap may be much wider than r²SCAN's, as it was by 1.5 to 2 eV in our tests of three dioxides.", "r²SCAN can choose the wrong magnetic order, or give one to a crystal that really has none."], "caution": "Some of these results are doubtful; see the notes after them.", "structure": {"cell": {"a": 3.501, "b": 6.515, "c": 7.884, "alpha": 111.66, "beta": 102.77, "gamma": 95.34}, "sites": [["Cs", "2i", 0.2051, 0.6324, 0.2866], ["Pu", "1a", 0, 0, 0], ["O", "2i", 0.1372, 0.1546, 0.3345], ["O", "2i", 0.4818, 0.7865, 0.9947], ["H", "2i", 0.1367, 0.8731, 0.6627]], "relaxed_in": "r²SCAN", "starting_structure": "a calculated one from the Alexandria database"}, "values": {"refractive_index_at_long_wavelengths": 1.81, "electronic_permittivity": 3.28, "refractive_index_at_589_nm": 1.87, "refractive_index_at_589_nm_by_polarisation": {"at 18° from c": 1.72, "nearly perpendicular to the ac plane": 1.75, "at 6° from a": 2.12}, "birefringence_at_long_wavelengths": 0.281, "birefringence_at_589_nm": 0.393, "abbe_number": 11, "onset_of_direct_absorption_at_1_per_μm_eV": 3.02, "onset_above_band_gap_eV": 0.05, "onset_of_direct_absorption_at_10_per_μm_eV": 3.09, "direct_absorption_at_589_nm_per_μm": 0, "efficiency_of_an_ideal_solar_cell_0.5_μm_thick_by_direct_absorption_percent": 4.3}, "ground_state": {"method": "r²SCAN", "program": "dft", "energy_above_hull_meV_per_atom": 93, "magnetic_order": "ferromagnetic", "kind_of_order_is_decided_in_this_method": false}, "notes_on_the_results": {"notes": ["Every transition is moved up by 1.83 eV, which makes the least direct gap 2.98 eV, as in HSE06. That is also its band gap, to within 0.02 eV.", "The transition across r²SCAN's least direct gap, at the zone-boundary point k = (0.5, −0.5, 0), is forbidden or nearly so: its Kane energy 2|p|²/m is under 0.01 eV. No transition at that point up to 3.0 eV higher has a mean Kane energy of 1 eV.", "Some polarisation reaches 1 per μm at 2.99 eV, but from 4.84 to 5.21 eV none does, and only at 5.50 eV do they all. The first polarisation lies along a and the last at 36° from c, 71° apart. In between, the strongest absorption falls back to 0.42 per μm, at 5.02 eV.", "Up to 10 eV, the mean ε₂, smoothed by 0.1 eV, has 5 peaks, of which the lowest in energy and the most prominent are 2.4 at 3.2 eV, 1.4 at 6.4 eV, 2.8 at 7.5 eV and 3.1 at 8.4 eV.", "Sunlight (AM1.5G) offers 2.0 mA/cm² above the band gap of 2.97 eV, of which a film 500 nm thick on a mirror, with no reflection at its front, absorbs 1.8. With only the radiative loss of a perfect absorber with that gap, a film's efficiency would be 4.3%. That is as uncertain as the absorption near the edge.", "The shift exceeds the gap that it corrects, so the strength of the absorption near the edge is uncertain. Where that absorption is strong, the index is uncertain too, even at long wavelengths. In a magnet one shift for all transitions is crude, and those within an ion's own shell, which colour many such crystals, are missing. With Pu, spin–orbit coupling could lower the edge by anything from almost nothing to about 1.2 eV, and no value from this spectrum is corrected for that. If p, d or f levels of Pu form a band edge, spin–orbit coupling mixes them, which can brighten a weak or forbidden transition, though not one that parity forbids, and can shrink the spread between polarisations. r²SCAN misplaces the f levels of Pu, so the transitions from or to them are unreliable.", "A weaker band lies below the main absorption, and the onset at 1 per μm may be either's.", "The remaining notes are on the crystal's structure and ground state.", "The crystal's relaxation began in space group C2/m with 9 atoms in the primitive cell, and didn't keep that symmetry.", "The ground state's moments on plutonium are the spins alone, without the orbital moments that spin–orbit coupling brings. The real moments on plutonium, and their order, may be quite different, or they may vanish.", "The magnetic order is undecided, since the lowest states are too close to rank with confidence."]}, "run_times": {"this_property": ["HSE06 single point with band energies, 2 runs (9 atoms, 54 k-points, bands at 8 k-points, spin-polarised): 2.8 to 11 min each on 16 vCPUs (Intel Xeon).", "PBEsol+U single point, 2 runs (9 atoms, 16 k-points, spin-polarised): 11 to 14 s each on 4 vCPUs (Intel Xeon).", "PBEsol+U search for the lowest filling of the orbitals (9 atoms, 16 k-points, spin-polarised, light settings): 22 s on 4 vCPUs (Intel Xeon).", "r²SCAN single point with independent-particle optics, 2 runs (9 atoms, 300 k-points, spin-polarised): 89 s (1 k-point for the optics, 25 empty bands) and 8.8 min (45 empty bands, k·p interpolation between the k-points) on 16 vCPUs (Intel Xeon).", "Together these used 6.5 vCPU-hours."]}}